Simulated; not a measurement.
{"formula": "Ru2CuZn9", "space_group": "P4/mmm", "property": "Bader charges", "method": {"name": "r²SCAN, with Bader's analysis of the density", "program": "our DFT code", "known_error": "In our tests on over 100 crystals, our DFT code's and VASP's mean charges of an element differed by 0.01 e in the median, and by about 0.3 e at most, in perchlorates, where our DFT code's match a calculation with all the electrons."}, "notes": ["Sites are numbered by element in the order of the structure's list, and are given only where an element's atoms differ by 0.05 e or more.", "A Bader charge is not an oxidation state: in a salt it's usually smaller, and in an alloy it also counts how the atoms share the space.", "Our own script averages the atoms' charges, and gives any maximum of the density on a bond between two like atoms of a non-metal or metalloid to those atoms.", "Electrons between the atoms, as in an electride, count as an atom's unless the density has a maximum there."], "caution": "The crystal's structure or ground state is in some doubt; see the notes after the results.", "values": {"mean_charges_e": {"Ru": -0.51, "Cu": -0.15, "Zn": 0.13}, "charges_of_unlike_sites_e": {"Zn1": -0.02, "Zn2": 0.18, "Zn3": 0.19, "Zn4": 0.12}, "mean_basin_volumes_Å3": {"Ru": 17.3, "Cu": 13.2, "Zn": 12.5}}, "structure": {"cell": {"a": 3.722, "c": 11.576}, "sites": [["Ru", "2g", 0, 0, 0.3381], ["Cu", "1a", 0, 0, 0], ["Zn", "1c", 0.5, 0.5, 0], ["Zn", "2e", 0, 0.5, 0.5], ["Zn", "2h", 0.5, 0.5, 0.3289], ["Zn", "4i", 0, 0.5, 0.1648]], "relaxed_in": "r²SCAN", "starting_structure": "a calculated one from the Alexandria database"}, "ground_state": {"method": "r²SCAN", "program": "our DFT code", "energy_above_hull_meV_per_atom": 34, "magnetic_order": "antiferromagnetic", "kind_of_order_is_decided_in_this_method": false}, "notes_on_the_results": {"notes": ["The remaining notes are on the crystal's structure and ground state.", "The magnetic order is undecided, since the lowest states are too close to rank with confidence. DFT often gives a metal weak moments that the real one lacks, so this one's may not be real.", "The ground state leaves out spin–orbit coupling, which is strong on Ru, and can change or remove the moments, and with them the order and any gap."]}, "run_times": {"this_property": ["Our DFT code, r²SCAN single point with Bader charges (24 atoms, 392 k-points, spin-polarised): 67 s on 16 vCPUs (AMD EPYC)."]}}